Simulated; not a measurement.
{"property": "hyperfine couplings of a paramagnetic defect, as ESR and ENDOR would see them", "host": "zinc-blende InP", "formula": "InP", "defect": "S on a site of P next to a vacancy of In", "symbol": "S_P–v_In", "charge": 0, "spin_S": "1", "method": "Every coupling is calculated by DFT, and not measured, in the plane-wave PAW program VASP 6.6.1 (a patched build), with the tensors as in Szász, Hornos, Marsman and Gali (Phys. Rev. B 88, 075202). Each is under its method's name: the screened hybrid HSE06; DD-PBE0, an unscreened hybrid with a share of 1/ε∞ = 0.103 of exact exchange (with ε∞ from r²SCAN in our DFT code); the meta-GGA r²SCAN; or the GGA PBEsol. With less exact exchange a trapped carrier tends to spread further. The cell has 216 sites, on r²SCAN's lattice from our DFT code, with one mean-value k-point, a cutoff of 280 eV and the PAW files In, P_GW and S_GW. The starting structure and the spin came from an earlier search over sites, shapes and spins, in r²SCAN and HSE06 in our DFT code. HSE06 relaxed it at that spin, aiming at forces under 0.05 eV/Å. Each method was then made self-consistent at that one structure and spin, from HSE06's orbitals. To show the one k-point's error, which is probably smaller in the hybrids, PBEsol was also run on a 2×2×2 Monkhorst–Pack mesh. It leaves out the frozen core's polarisation at In, P and S. No quadrupole coupling is given for In, as the field gradient there depends too much on the PAW file or on spin–orbit coupling. The calculation is scalar-relativistic, with no spin–orbit coupling, and so has no g shift and no orbital term. It has no vibrations either. Nuclear spins, moments and abundances are from EasySpin's table, after Stone (IAEA INDC(NDS)-0658 and 0650).", "lab_check": "For nuclei other than transition-metal guests' own, the method passed its check against 73 measured couplings of 45 centres: HSE06's median error in a coupling's size was 7%, with 65 within 30%. DD-PBE0's was 7%, r²SCAN's 10% and PBEsol's 19%. HSE06's median error in 16 measured quadrupole couplings' sizes was 8%, and 58 of 71 centres had the point group of their source's model. Signs weren't checked, and many of the measured values were read from abstracts or from others' tables. Another 8 measured centres have no finished calculation.", "known_error": "In tests in HSE06 on a few centres, the largest coupling of the atom with the most spin changed by up to 7% in a cell twice as large (5 centres, in SiC, AlN, Si₃N₄ and HfO₂), by up to 3% with a higher cutoff and finer grids (9 centres), and by under 1% when relaxed further (10). In the first two of those tests, weaker couplings changed by up to 11% and 6%. All of those were at the Γ point. For five more centres in smaller cells of InGaZnO₄, In₂O₃ and ZnO, three of them at a mean-value point, the higher cutoff and finer grids changed none by over 4%. In narrower gaps the spin reaches further, and the errors are larger: for Se⁺ in Si, in PBEsol, 512 sites on a mesh changed the nearest Si's coupling by about 20%, and a weaker one by over a factor of two. Each PAW file was tested on a few small radicals or free ions, against all-electron X2C in PySCF in the same functional, with the coupling's operator by our own code. Each isotope below has VASP's error in a for the worst test with s-like spin, and for the worst with pure p or d spin, whose a comes from polarisation alone, where there was such a test. Those errors are percentages of the all-electron HSE06 value, and a positive one lies on the side away from zero. With p or d spin, much of r²SCAN's and PBEsol's difference from HSE06 in a is this error in the core's treatment, so b and the atoms' spins compare the functionals more fairly. The field gradients weren't tested in that way. Quadrupole couplings of B, Zn, Ga, Ge and In may be somewhat off. Searching 61 defects again, with three times the random moves, found a lower state at 7 of their 183 stable charges (4%).", "definitions": "Couplings are for H = S·A·I, with the state's whole spin S, and include the sign of the isotope's magnetic moment. The isotropic part a is the contact term. The axial part b is half of the dipolar principal value of largest size, so an axial tensor has a + 2b along its axis and a − b across it. At g = 2, 28.0 MHz splits a line by 1 mT. Vzz is the electric field gradient's principal value of largest size, and η is |Vxx − Vyy|/|Vzz|. In the methods other than HSE06, b and Vzz are from the principal values whose axes lie nearest to HSE06's. An atom's spin is the net spin, in electrons, of all the space that is nearer to it than to any other atom, so a vacancy's is shared among its neighbours. The parts by angular momentum are those within its PAW sphere, which misses much of a diffuse orbital and can take in some of a neighbour's. Places are in Å from the defect's middle. They and the axes are in the Cartesian frame of the primitive cell below. A small v is a vacancy.", "notes": ["Another state, with Sz = 0, was relaxed too, and in HSE06 lies 0.03 eV below this one, which is too close to tell which is the ground state. That one has opposed spins, and so is a mixture of spin states, whose own energies usually lie further apart."], "structure_in_HSE06": {"in_words": "One S lies on a 4-fold site of P, with 3 In at 2.54 to 2.55 Å. A 4-fold site of In is empty, 2.59 Å from the S.", "atoms_as_element_x_y_z_spin": ["S 0.75 -0.75 -0.74 0.01", "P -2.05 2.05 -0.49 0.06", "In 2.23 -2.23 0.70 0.00", "In 2.20 0.73 -2.23 0.00", "In -0.73 -2.20 -2.23 0.00", "P -2.33 -0.79 2.31 0.77", "P 0.79 2.33 2.31 0.77"]}, "spin_on_all_atoms_by_element": {"HSE06": {"In": 0.07, "P": 1.92, "S": 0.01}, "DD-PBE0": {"In": 0.09, "P": 1.9, "S": 0.01}, "r²SCAN": {"In": 0.07, "P": 1.92, "S": 0.01}, "PBEsol": {"In": 0.13, "P": 1.86, "S": 0.01}, "PBEsol on the mesh": {"In": 0.13, "P": 1.86, "S": 0.01}}, "isotopes": {"³³S": {"I": "3/2", "γ/2π_MHz/T": 3.272, "Q_barn": -0.0678, "natural_abundance_percent": 0.76, "tests_on_radicals": {"with s-like spin": {"all_electron_a_in_HSE06_MHz": 230, "VASP's_error_percent": {"HSE06": 1, "r²SCAN": -3, "PBEsol": 3}}, "with pure p spin": {"all_electron_a_in_HSE06_MHz": 34.3, "VASP's_error_percent": {"HSE06": -1, "r²SCAN": -18, "PBEsol": 18}}, "VASP's_error_in_b_in_HSE06_percent": 0}}, "³¹P": {"I": "1/2", "γ/2π_MHz/T": 17.251, "natural_abundance_percent": 100.0, "tests_on_radicals": {"with s-like spin": {"all_electron_a_in_HSE06_MHz": 1159, "VASP's_error_percent": {"HSE06": 2, "r²SCAN": -4, "PBEsol": 3}}, "with pure p spin": {"all_electron_a_in_HSE06_MHz": 131, "VASP's_error_percent": {"HSE06": 14, "r²SCAN": -21, "PBEsol": 31}}, "VASP's_error_in_b_in_HSE06_percent": -1}}, "¹¹⁵In": {"I": "9/2", "γ/2π_MHz/T": 9.386, "Q_barn": 0.77, "natural_abundance_percent": 95.71, "tests_on_radicals": {"with s-like spin": {"all_electron_a_in_HSE06_MHz": 3007, "VASP's_error_percent": {"HSE06": -1, "r²SCAN": 1, "PBEsol": 4}}, "with pure p spin": {"all_electron_a_in_HSE06_MHz": -489, "VASP's_error_percent": {"HSE06": 8, "r²SCAN": 53, "PBEsol": 2}}, "VASP's_error_in_b_in_HSE06_percent": 2}}}, "about_the_shells": "No symmetry was imposed on the runs. The approximate point group has those of the crystal's operations that keep the nearby atoms within 0.07 Å (0.2 Å in a flexible network, if its bonds match), and the main spins and their couplings within 15%, in HSE06 or on a mesh if one was run. Spins and tensors are averaged over it, since the supercell and its k-point often have less symmetry than the defect. Where they split like nuclei by more than that, the group found is too low. A shell is the nuclei of one element that lie about as far from the defect's middle and whose principal values match within about 5% of the largest, by symmetry or by chance. Its values are their mean, and its place, neighbours and axis are those of one of them. Only the defect's own atoms, those with the most spin and the most strongly coupled are given, and none that lies nearly as close to the defect's image in the next cell. The values are for one frozen structure, whose spin can be gathered on fewer atoms than ESR finds. A real centre that hops or tunnels between like distortions shows their average, and one on another of the host's sites may differ.", "approximate_point_group": "Cs", "shells": [{"nucleus": "³³S", "count": 1, "role": "the defect's own", "place_Å": "0.75 -0.75 -0.74", "from_the_nearest_atom_with_the_most_spin_Å": 4.33, "neighbours": "3 In at 2.54 to 2.55 Å", "spin_on_each_atom": {"HSE06": 0.01, "DD-PBE0": 0.011, "r²SCAN": 0.011, "PBEsol": 0.014, "PBEsol on the mesh": 0.01}, "spin_in_its_sphere_in_HSE06": {"p": 0.005}, "isotropic_a_MHz": {"HSE06": 0.65, "DD-PBE0": 0.42, "r²SCAN": 0.77, "PBEsol": 0.36, "PBEsol on the mesh": 0.13}, "axial_b_MHz": {"HSE06": 0.3, "DD-PBE0": 0.34, "r²SCAN": 0.36, "PBEsol": 0.45, "PBEsol on the mesh": 0.22}, "principal_values_in_HSE06_MHz": [1.25, 0.47, 0.23], "axis_of_b_in_HSE06": "-0.38 0.38 0.84", "quadrupole_coupling_eQVzz/h_MHz": {"HSE06": 16.2, "DD-PBE0": 16.0, "r²SCAN": 15.2, "PBEsol": 15.6, "PBEsol on the mesh": 15.8}, "η_in_HSE06": 0.07}, {"nucleus": "³¹P", "count": 2, "role": "the one with the most spin in HSE06", "place_Å": "-2.33 -0.79 2.31", "neighbours": "3 In at 2.55 to 2.56 Å", "spin_on_each_atom": {"HSE06": 0.769, "DD-PBE0": 0.706, "r²SCAN": 0.727, "PBEsol": 0.596, "PBEsol on the mesh": 0.596}, "spin_in_its_sphere_in_HSE06": {"s": 0.019, "p": 0.378, "d": -0.001}, "isotropic_a_MHz": {"HSE06": 129, "DD-PBE0": 102, "r²SCAN": 176, "PBEsol": 106, "PBEsol on the mesh": 108}, "axial_b_MHz": {"HSE06": 120, "DD-PBE0": 111, "r²SCAN": 113, "PBEsol": 92.6, "PBEsol on the mesh": 92.8}, "principal_values_in_HSE06_MHz": [369, 9.8, 8.29], "axis_of_b_in_HSE06": "-0.57 -0.58 0.59"}, {"nucleus": "³¹P", "count": 1, "place_Å": "-2.05 2.05 -0.49", "from_the_nearest_atom_with_the_most_spin_Å": 3.99, "neighbours": "3 In at 2.52 to 2.53 Å", "spin_on_each_atom": {"HSE06": 0.063, "DD-PBE0": 0.085, "r²SCAN": 0.086, "PBEsol": 0.103, "PBEsol on the mesh": 0.122}, "spin_in_its_sphere_in_HSE06": {"s": 0.011, "p": 0.03}, "isotropic_a_MHz": {"HSE06": 111, "DD-PBE0": 118, "r²SCAN": 132, "PBEsol": 119, "PBEsol on the mesh": 127}, "axial_b_MHz": {"HSE06": 8.79, "DD-PBE0": 11.7, "r²SCAN": 11.6, "PBEsol": 13.5, "PBEsol on the mesh": 16.6}, "principal_values_in_HSE06_MHz": [128, 103, 102], "axis_of_b_in_HSE06": "0.50 -0.50 0.70"}, {"nucleus": "¹¹⁵In", "count": 2, "place_Å": "-3.75 0.81 3.70", "from_the_nearest_atom_with_the_most_spin_Å": 2.55, "neighbours": "4 P at 2.54 to 2.56 Å", "spin_on_each_atom": {"HSE06": 0.003, "DD-PBE0": 0.004, "r²SCAN": 0.001, "PBEsol": 0.006, "PBEsol on the mesh": 0.005}, "spin_in_its_sphere_in_HSE06": {"s": -0.005, "p": -0.005, "d": 0.009}, "isotropic_a_MHz": {"HSE06": -54.5, "DD-PBE0": -49.3, "r²SCAN": -47.8, "PBEsol": -40.0, "PBEsol on the mesh": -39.3}, "axial_b_MHz": {"HSE06": -1.12, "DD-PBE0": -1.07, "r²SCAN": -0.99, "PBEsol": -0.92, "PBEsol on the mesh": -0.84}, "principal_values_in_HSE06_MHz": [-56.7, -54.2, -52.5], "axis_of_b_in_HSE06": "0.39 0.81 -0.43"}, {"nucleus": "¹¹⁵In", "count": 2, "place_Å": "2.20 3.73 0.70", "from_the_nearest_atom_with_the_most_spin_Å": 2.56, "neighbours": "4 P at 2.54 to 2.57 Å", "spin_on_each_atom": {"HSE06": 0.003, "DD-PBE0": 0.004, "r²SCAN": 0.001, "PBEsol": 0.007, "PBEsol on the mesh": 0.007}, "spin_in_its_sphere_in_HSE06": {"s": -0.004, "p": -0.006, "d": 0.009}, "isotropic_a_MHz": {"HSE06": -53.4, "DD-PBE0": -48.2, "r²SCAN": -46.2, "PBEsol": -38.8, "PBEsol on the mesh": -36.2}, "axial_b_MHz": {"HSE06": -1.05, "DD-PBE0": -1.04, "r²SCAN": -0.93, "PBEsol": -0.96, "PBEsol on the mesh": -0.81}, "principal_values_in_HSE06_MHz": [-55.5, -53.0, -51.8], "axis_of_b_in_HSE06": "0.45 0.43 0.78"}, {"nucleus": "¹¹⁵In", "count": 2, "place_Å": "2.21 0.72 3.70", "from_the_nearest_atom_with_the_most_spin_Å": 2.55, "neighbours": "4 P at 2.55 to 2.57 Å", "spin_on_each_atom": {"HSE06": 0.006, "DD-PBE0": 0.007, "r²SCAN": 0.004, "PBEsol": 0.009, "PBEsol on the mesh": 0.01}, "spin_in_its_sphere_in_HSE06": {"s": -0.004, "p": -0.003, "d": 0.01}, "isotropic_a_MHz": {"HSE06": -50.3, "DD-PBE0": -43.8, "r²SCAN": -43.0, "PBEsol": -32.9, "PBEsol on the mesh": -36.4}, "axial_b_MHz": {"HSE06": 1.72, "DD-PBE0": 1.75, "r²SCAN": 1.16, "PBEsol": 1.62, "PBEsol on the mesh": 2.11}, "principal_values_in_HSE06_MHz": [-53.4, -50.7, -46.9], "axis_of_b_in_HSE06": "-0.51 0.71 -0.49"}, {"nucleus": "³¹P", "count": 2, "place_Å": "3.68 2.22 5.17", "from_the_nearest_atom_with_the_most_spin_Å": 4.07, "neighbours": "4 In at 2.56 to 2.57 Å", "spin_on_each_atom": {"HSE06": 0.042, "DD-PBE0": 0.046, "r²SCAN": 0.046, "PBEsol": 0.047, "PBEsol on the mesh": 0.049}, "spin_in_its_sphere_in_HSE06": {"s": 0.002, "p": 0.024}, "isotropic_a_MHz": {"HSE06": 16.8, "DD-PBE0": 14.6, "r²SCAN": 20.0, "PBEsol": 15.3, "PBEsol on the mesh": 14.9}, "axial_b_MHz": {"HSE06": 7.9, "DD-PBE0": 8.46, "r²SCAN": 8.34, "PBEsol": 8.5, "PBEsol on the mesh": 8.93}, "principal_values_in_HSE06_MHz": [32.6, 9.06, 8.69], "axis_of_b_in_HSE06": "0.66 0.36 0.66"}, {"nucleus": "³¹P", "count": 2, "place_Å": "-5.19 -0.72 5.17", "from_the_nearest_atom_with_the_most_spin_Å": 4.05, "neighbours": "4 In at 2.56 Å", "spin_on_each_atom": {"HSE06": 0.042, "DD-PBE0": 0.046, "r²SCAN": 0.046, "PBEsol": 0.051, "PBEsol on the mesh": 0.047}, "spin_in_its_sphere_in_HSE06": {"s": 0.002, "p": 0.024}, "isotropic_a_MHz": {"HSE06": 14.9, "DD-PBE0": 12.6, "r²SCAN": 17.9, "PBEsol": 13.7, "PBEsol on the mesh": 13.5}, "axial_b_MHz": {"HSE06": 8.03, "DD-PBE0": 8.8, "r²SCAN": 8.57, "PBEsol": 9.32, "PBEsol on the mesh": 8.6}, "principal_values_in_HSE06_MHz": [31.0, 7.04, 6.68], "axis_of_b_in_HSE06": "0.68 0.32 -0.66"}], "zero_field_splitting": {"about": "It's for H = D(Sz² − S(S+1)/3) + E(Sx² − Sy²), and has only the electrons' magnetic dipole interaction, in one spin-polarised determinant. That leaves out spin–orbit coupling, which matters beside heavier atoms, or where two spins share one atom or a diatomic. It isn't corrected for spin contamination, which can change it by tens of per cent. A D or an E under about 150 MHz can be wholly the supercell's, and where E is near D/3, D's sign means little. Unless symmetry makes it zero, a small E beside a large D is rough, and is given only as a bound. It missed its check against 8 measured centres in diamond, SiC and h-BN: HSE06's median error in D's size was 42%, with 6 too large, and PBEsol's was 23%.", "D_MHz": {"HSE06": -1055, "DD-PBE0": -887, "r²SCAN": -994, "PBEsol": -714}, "size_of_E_MHz": {"HSE06": 109, "DD-PBE0": 112, "r²SCAN": 136, "PBEsol": 137}, "axis_in_HSE06": "0.71 0.71 0.00"}, "agreement_between_methods": {"about": "Each is against HSE06. The overlap is 1 − Σ|s − s′|/Σ(|s| + |s′|) over all atoms, and is 1 where their spins are the same. The counts and the mean are over the shells above that have a principal value of 5 MHz or more in HSE06, and the mean is of the changes' sizes, in the principal value whose axis lies nearest to that of HSE06's largest.", "DD-PBE0": {"overlap_of_the_atoms'_spins": 0.94, "shells_with_the_same_sign_of_a": "7 of 7", "same_strongest_shell": true, "mean_change_in_the_largest_principal_value_percent": 9}, "r²SCAN": {"overlap_of_the_atoms'_spins": 0.95, "shells_with_the_same_sign_of_a": "7 of 7", "same_strongest_shell": true, "mean_change_in_the_largest_principal_value_percent": 14}, "PBEsol": {"overlap_of_the_atoms'_spins": 0.83, "shells_with_the_same_sign_of_a": "7 of 7", "same_strongest_shell": true, "mean_change_in_the_largest_principal_value_percent": 18}}, "host_crystal": {"space_group": "F-43m", "primitive_cell_Å": ["2.9534 -2.9534 0.0000", "-2.9534 0.0000 -2.9533", "2.9534 2.9534 0.0000"], "supercell_matrix": [[-3, -6, -3], [-3, 0, 3], [-3, 0, -3]], "nearest_image_Å": 17.7}, "run_times": ["a rough start in PBEsol or PBEsol+U, an HSE06 relaxation, and the couplings in HSE06 and then in the three other methods, and in PBEsol on a mesh, in VASP (215 atoms): 10,084 s on 32 vCPUs (Intel Xeon).", "a rough start in PBEsol or PBEsol+U and an HSE06 relaxation of the other state, in VASP (215 atoms): 5,267 s on 32 vCPUs (Intel Xeon)."]}